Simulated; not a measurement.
{"layers_of": "CO", "formula": "CO", "series": "Only the coverage changes.", "face": "ε-TaN(10-11)", "about": "Part of a network of reactions for the thermal atomic layer deposition of TaN on itself. The slab was cut from the crystal at rev-vdW-DF2's lattice (a = 5.210, c = 2.913 Å), and is 9.2 Å thick, with its lowest 58% of atoms held and N outermost. In rev-vdW-DF2 it had the lowest surface energy of 12 endings with the film's own formula, of 4 low-index faces that aren't polar, each in its smallest cell. In rev-vdW-DF2's tests of this slab with Cl, CO and an adatom, a finer k-mesh than the energies' moved an energy of adsorption by up to 0.02 eV (0.7%), a wider cell (where the site was the same) by 0.006 eV (0.3%), and more held layers by 0.03 eV (1.1%), where the percentages are of those energies' mean size. Vibrations are taken on a rigid slab, so by the reduced mass the stretch of a bond to one of its N, other than H's, can be a quarter or more too low. The film is taken to be this form of the crystal, though it may grow in another, or be amorphous.", "method": "Plane-wave PAW DFT in our DFT code. rev-vdW-DF2 made the structures and vibrations, from starts that learned potentials proposed, and r²SCAN+rVV10, optB88-vdW and RPBE are single points on those structures. optB88-vdW is close kin to rev-vdW-DF2, so their agreement shows little. RPBE has no dispersion, so it binds large fragments too weakly, to the slab and to each other. A star marks what is adsorbed. Energies are electronic, with no zero-point energy unless they say so. PET-MAD ran with D3 dispersion. The slab is Ta48N48, with its lowest 56 atoms held, in a cell of 1.12 nm² by 25 Å, with a dipole correction. Its k-mesh is 2×2 shifted for structures and 3×3 shifted for energies, which are extrapolated from a Gaussian smearing of 0.2 eV. Each energy had a search for lower electronic states. rev-vdW-DF2's also tested for a magnet, and the other methods have spin only where it found one. Each layer is the lowest that was found with every copy whole and touching the slab, and with no atom of the slab over about 1.8 Å from its site. It has to repeat with the cell, so an order that doesn't fit is missed. Copies may not come within bonding distance, of about 1.25 single bonds, except by metal, Si or B atoms, or as bare P. Nothing here tests a layer against breaking up, or against a compound of the film.", "known_errors": ["Against 9 binding energies of H, O and small molecules on Ru, Rh and Ir, derived from measurements, the mean absolute error was 0.33 eV (29% of the mean size) in rev-vdW-DF2, 0.49 (43%) in r²SCAN+rVV10, 0.33 (29%) in optB88-vdW and 0.29 (25%) in RPBE. In rev-vdW-DF2, all of them were too strong. RPBE's error is mostly that of NH₃ and two alkanes, which it binds too weakly or not at all. In rev-vdW-DF2, 7 differences between them of over 0.2 eV (0.61 on average) were 25% off, and 100% had the right sign. So rev-vdW-DF2 missed our pass mark (0.2 eV and 25%, with differences under 50% off and 85% right in sign). Trends between faces are barely tested. No measured case had a halogen, a precursor or a large ligand, or was on Mo or a compound.", "Against the 7 densest layers seen in vacuum on Ru and Rh, the mean absolute error was 0.10 of a layer (17% of the mean size) in rev-vdW-DF2, 0.14 (23%) in r²SCAN+rVV10, 0.10 (17%) in optB88-vdW and 0.08 (14%) in RPBE. Ours end where one more molecule binds by under 30 kT, partly at assumed temperatures, and Cl's and Br's were 56% and 31% too dense in rev-vdW-DF2, though slow sticking may limit the measured ones. Against 2 measured falls of binding with coverage on Ru, the mean absolute error was 0.18 eV (41% of the mean size) in rev-vdW-DF2, 0.15 (34%) in r²SCAN+rVV10, 0.18 (40%) in optB88-vdW and 0.07 (16%) in RPBE. So rev-vdW-DF2 met our pass mark (20% in the layers, and 0.2 eV and 50% in the falls). No measured case was of a large ligand, or on Mo or a compound.", "For 42 random fragments and faces, a search twice as long from another seed differed by 0.010 eV a copy on average over 216 counts (4% of their mean change with coverage), and 0.24 at worst, where no atom of the slab had moved by over 0.8 Å. Where one had, it was 0.037 eV a copy on average over 69 counts (11% of their mean change with coverage), and 0.23 at worst.", "In 54 random cases with no spin in the narrower cells, VASP's r²SCAN+rVV10 gave the changes in a copy's mean energy with coverage within 0.011 eV of this program's on average (2.4% of their mean size), and 0.05 eV at worst."], "search": "At each count the learned potential PET-MAD began 48 to 96 relaxations, of ordered and random arrangements and of changes to the lowest. Another learned potential also ranked the lowest, with short anneals. DFT relaxed up to 5 of each count, and a lower one may exist.", "reaction": "CO(g) → CO*", "how_to_read": "A further copy's energy is the mean for those added since the row before. Structures have z from the clean slab's highest atom. Only the last listed copy vibrates, with everything else still, and it needn't be a typical one.", "clean_face_in_rev-vdW-DF2": {"sides_Å": [[10.74, 0.0], [0.0, 10.42]], "repeats_of_its_smallest_cell": 4, "work_function_eV": 4.28, "highest_atoms_Å": "N 3.90 6.23 -2.36; N 9.27 8.84 -2.36; N 3.90 1.02 -2.36; N 9.27 3.63 -2.36; N 3.04 3.61 -1.82; N 8.41 6.21 -1.82; N 3.04 8.82 -1.82; N 8.41 1.00 -1.82; Ta 4.98 2.63 -1.22; Ta 10.35 5.23 -1.22; Ta 4.98 7.84 -1.22; Ta 10.35 0.02 -1.22; Ta 1.49 2.60 -0.89; Ta 6.86 5.21 -0.89; Ta 1.49 7.81 -0.89; Ta 6.86 0.00 -0.89; N 1.63 5.80 -0.83; N 7.01 8.41 -0.83; N 1.64 0.59 -0.83; N 7.01 3.20 -0.83; Ta 3.73 5.24 -0.56; Ta 9.10 7.85 -0.56; Ta 3.73 0.03 -0.56; Ta 9.10 2.64 -0.56; N 10.74 3.59 0.00; N 5.37 6.20 0.00; N 10.74 8.80 0.00; N 5.37 0.99 0.00"}, "layers": [{"copies": 1, "per_nm²": 0.9, "each_further_copy_eV": {"rev-vdW-DF2": -1.96, "r²SCAN+rVV10": -2.15, "optB88-vdW": -1.94, "RPBE": -1.22, "range": "0.93 eV, 51% of their mean size (0.21 eV without RPBE)", "signs": "agree"}, "in_rev-vdW-DF2": {"copies_by_their_bonds": {"C to 3 Ta; O to 2 Ta": 1}, "bonds_to_the_slab_Å": {"C–Ta": "2.05 to 2.55", "O–Ta": "2.15 to 2.17"}, "mean_bader_charge_e": -1.41, "work_function_eV": 4.53, "largest_move_of_a_slab_atom_Å": 0.19, "the_last_copy's_wavenumbers_cm-1": "253 317 427 439 510 1089", "structure_Å": "C 3.18 8.11 0.54; O 4.38 8.73 0.64"}}, {"copies": 4, "per_nm²": 3.6, "each_further_copy_eV": {"rev-vdW-DF2": -1.74, "r²SCAN+rVV10": -1.8, "optB88-vdW": -1.79, "RPBE": -1.48, "range": "0.32 eV, 19% of their mean size (0.06 eV without RPBE)", "signs": "agree"}, "mean_of_all_copies_eV": {"rev-vdW-DF2": -1.8, "r²SCAN+rVV10": -1.89, "optB88-vdW": -1.83, "RPBE": -1.42}, "in_rev-vdW-DF2": {"copies_by_their_bonds": {"C to 1 Ta": 4}, "bonds_to_the_slab_Å": {"C–Ta": "2.14"}, "to_the_nearest_other_copy_Å": "4.78", "mean_bader_charge_e": -0.45, "work_function_eV": 5.48, "largest_move_of_a_slab_atom_Å": 0.13, "the_last_copy's_wavenumbers_cm-1": "42 59 324 355 407 1911", "structure_Å": "C 3.49 4.02 1.32; O 3.43 3.48 2.35; C 8.86 1.42 1.32; O 8.80 0.88 2.35; C 3.49 9.23 1.32; O 3.43 8.69 2.35; C 8.86 6.63 1.32; O 8.80 6.09 2.35"}}, {"copies": 6, "per_nm²": 5.4, "each_further_copy_eV": {"rev-vdW-DF2": -1.19, "r²SCAN+rVV10": -1.3, "optB88-vdW": -1.17, "RPBE": -0.62, "range": "0.68 eV, 64% of their mean size (0.13 eV without RPBE)", "signs": "agree"}, "mean_of_all_copies_eV": {"rev-vdW-DF2": -1.6, "r²SCAN+rVV10": -1.69, "optB88-vdW": -1.61, "RPBE": -1.15}, "in_rev-vdW-DF2": {"copies_by_their_bonds": {"C to 1 Ta": 4, "C to 3 Ta": 2}, "bonds_to_the_slab_Å": {"C–Ta": "2.14 to 2.53"}, "to_the_nearest_other_copy_Å": "2.72 to 3.06", "mean_bader_charge_e": -0.47, "work_function_eV": 5.6, "largest_move_of_a_slab_atom_Å": 0.15, "the_last_copy_is_bonded": "C to 1 Ta", "the_last_copy's_wavenumbers_cm-1": "41 80 324 357 407 1934", "structure_Å": "C 3.47 3.19 0.68; O 3.55 2.78 1.80; C 8.84 0.58 0.67; O 8.93 0.19 1.80; C 2.91 5.72 1.50; O 2.45 5.91 2.53; C 8.34 3.19 1.50; O 7.93 3.42 2.55; C 3.59 9.25 1.34; O 3.59 8.74 2.38; C 8.94 6.74 1.39; O 8.93 6.27 2.45"}}, {"copies": 8, "per_nm²": 7.1, "each_further_copy_eV": {"rev-vdW-DF2": -1.06, "r²SCAN+rVV10": -1.14, "optB88-vdW": -1.07, "RPBE": -0.48, "range": "0.66 eV, 70% of their mean size (0.08 eV without RPBE)", "signs": "agree"}, "mean_of_all_copies_eV": {"rev-vdW-DF2": -1.46, "r²SCAN+rVV10": -1.56, "optB88-vdW": -1.47, "RPBE": -0.98}, "in_rev-vdW-DF2": {"copies_by_their_bonds": {"C to 1 Ta": 4, "C to 2 Ta": 4}, "bonds_to_the_slab_Å": {"C–Ta": "2.12 to 2.78"}, "to_the_nearest_other_copy_Å": "2.52", "mean_bader_charge_e": -0.37, "work_function_eV": 5.49, "largest_move_of_a_slab_atom_Å": 0.17, "the_last_copy_is_bonded": "C to 2 Ta", "the_last_copy's_wavenumbers_cm-1": "81 130 331 384 407 1866", "structure_Å": "C 2.91 0.74 1.44; O 2.47 1.02 2.46; C 8.28 3.35 1.44; O 7.83 3.63 2.46; C 2.91 5.94 1.44; O 2.47 6.22 2.47; C 8.27 8.56 1.44; O 7.82 8.85 2.46; C 9.52 6.40 1.09; O 9.87 5.84 2.05; C 4.16 9.00 1.09; O 4.51 8.44 2.05; C 9.53 1.19 1.09; O 9.87 0.63 2.05; C 4.17 3.79 1.08; O 4.52 3.23 2.04"}}, {"copies": 10, "per_nm²": 8.9, "each_further_copy_eV": {"rev-vdW-DF2": -0.71, "r²SCAN+rVV10": -0.78, "optB88-vdW": -0.73, "RPBE": -0.08, "range": "0.70 eV, 122% of their mean size (0.07 eV without RPBE)", "signs": "agree"}, "mean_of_all_copies_eV": {"rev-vdW-DF2": -1.31, "r²SCAN+rVV10": -1.4, "optB88-vdW": -1.32, "RPBE": -0.8}, "in_rev-vdW-DF2": {"copies_by_their_bonds": {"C to 1 Ta": 8, "C to 2 Ta": 2}, "bonds_to_the_slab_Å": {"C–Ta": "2.11 to 2.57"}, "to_the_nearest_other_copy_Å": "2.32 to 2.83", "mean_bader_charge_e": -0.34, "work_function_eV": 5.73, "largest_move_of_a_slab_atom_Å": 0.23, "the_last_copy_is_bonded": "C to 1 Ta", "the_last_copy's_wavenumbers_cm-1": "84 104 338 391 426 1984", "structure_Å": "C 3.01 0.18 1.61; O 2.76 0.19 2.74; C 2.99 5.38 1.61; O 2.73 5.39 2.73; C 9.53 6.50 1.16; O 9.86 5.96 2.13; C 9.50 1.29 1.16; O 9.81 0.74 2.14; C 12.43 7.88 1.41; O 12.35 8.02 2.55; C 12.41 2.66 1.41; O 12.32 2.80 2.55; C 4.45 3.69 0.97; O 4.88 3.15 1.91; C 4.44 8.90 0.97; O 4.88 8.36 1.91; C 8.26 8.68 1.42; O 7.85 8.99 2.45; C 8.27 3.50 1.41; O 7.86 3.82 2.44"}}, {"copies": 12, "per_nm²": 10.7, "each_further_copy_eV": {"rev-vdW-DF2": -0.52, "r²SCAN+rVV10": -0.55, "optB88-vdW": -0.54, "RPBE": 0.17, "range": "0.72 eV, 162% of their mean size (0.03 eV without RPBE)", "signs": "differ, but only by RPBE's"}, "mean_of_all_copies_eV": {"rev-vdW-DF2": -1.18, "r²SCAN+rVV10": -1.26, "optB88-vdW": -1.19, "RPBE": -0.64}, "in_rev-vdW-DF2": {"copies_by_their_bonds": {"C to 1 Ta": 8, "C to 2 Ta": 4}, "bonds_to_the_slab_Å": {"C–Ta": "2.12 to 2.62"}, "to_the_nearest_other_copy_Å": "2.34 to 2.80", "mean_bader_charge_e": -0.32, "work_function_eV": 5.87, "largest_move_of_a_slab_atom_Å": 0.22, "the_last_copy_is_bonded": "C to 1 Ta", "the_last_copy's_wavenumbers_cm-1": "105 142 290 345 421 1973", "structure_Å": "C 3.02 0.31 1.61; O 2.78 0.35 2.74; C 8.39 2.91 1.62; O 8.15 2.94 2.74; C 3.02 5.52 1.61; O 2.78 5.56 2.74; C 8.39 8.12 1.62; O 8.15 8.15 2.74; C 9.80 6.35 1.00; O 10.19 5.81 1.96; C 4.43 8.96 1.00; O 4.82 8.41 1.96; C 9.80 1.14 1.00; O 10.19 0.60 1.96; C 4.43 3.75 1.00; O 4.82 3.20 1.96; C 7.08 5.37 1.38; O 6.98 5.55 2.51; C 7.08 0.16 1.38; O 6.98 0.34 2.51; C 1.71 7.98 1.38; O 1.60 8.16 2.51; C 1.71 13.19 1.38; O 1.61 13.37 2.51"}}, {"copies": 13, "per_nm²": 11.6, "each_further_copy_eV": {"rev-vdW-DF2": 0.53, "r²SCAN+rVV10": 0.38, "optB88-vdW": 0.7, "RPBE": 1.46, "range": "1.08 eV, 141% of their mean size (0.32 eV without RPBE)", "signs": "agree"}, "mean_of_all_copies_eV": {"rev-vdW-DF2": -1.05, "r²SCAN+rVV10": -1.13, "optB88-vdW": -1.05, "RPBE": -0.48}, "in_rev-vdW-DF2": {"copies_by_their_bonds": {"C to 1 Ta": 7, "C to 2 Ta": 4, "C to 1 N": 1, "C to 1 N and 1 Ta": 1}, "bonds_to_the_slab_Å": {"C–N": "1.26 to 1.40", "C–Ta": "2.09 to 2.72"}, "to_the_nearest_other_copy_Å": "2.26 to 2.82", "mean_bader_charge_e": -0.24, "work_function_eV": 6.08, "largest_move_of_a_slab_atom_Å": 0.31, "the_last_copy_is_bonded": "C to 1 Ta", "the_last_copy's_wavenumbers_cm-1": "120 182 300 384 408 2012", "structure_Å": "C 9.58 6.44 1.05; O 9.89 5.92 2.05; C 4.45 8.91 0.99; O 4.84 8.38 1.95; C 0.14 3.66 1.53; O 0.26 3.58 2.67; C 8.34 8.50 1.49; O 8.04 8.69 2.58; C 9.67 1.10 1.00; O 10.04 0.58 1.98; C 2.40 2.41 1.25; O 2.70 2.40 2.37; C 4.66 3.83 0.90; O 5.17 3.34 1.84; C 7.09 5.49 1.37; O 6.98 5.71 2.49; C 8.20 2.86 1.59; O 7.96 2.93 2.71; C 6.24 0.66 1.10; O 6.21 0.70 2.30; C 2.66 10.18 1.53; O 2.26 10.15 2.62; C 3.13 5.35 1.63; O 2.98 5.31 2.78; C 1.58 7.60 1.39; O 1.45 7.64 2.52"}}, {"copies": 14, "per_nm²": 12.5, "each_further_copy_eV": {"rev-vdW-DF2": 0.32, "r²SCAN+rVV10": 0.14, "optB88-vdW": 0.37, "RPBE": 1.45, "range": "1.31 eV, 230% of their mean size (0.23 eV without RPBE)", "signs": "agree"}, "mean_of_all_copies_eV": {"rev-vdW-DF2": -0.95, "r²SCAN+rVV10": -1.04, "optB88-vdW": -0.95, "RPBE": -0.34}, "in_rev-vdW-DF2": {"copies_by_their_bonds": {"C to 1 Ta": 9, "C to 2 Ta": 2, "C to 1 N and 1 Ta": 1, "C to 3 Ta; O to 2 Ta": 1, "C to 1 N": 1}, "bonds_to_the_slab_Å": {"C–N": "1.25 to 1.33", "C–Ta": "2.08 to 2.55", "O–Ta": "2.11 to 2.23"}, "to_the_nearest_other_copy_Å": "2.24 to 2.80", "mean_bader_charge_e": -0.28, "work_function_eV": 6.01, "largest_move_of_a_slab_atom_Å": 0.37, "the_last_copy_is_bonded": "C to 1 Ta", "the_last_copy's_wavenumbers_cm-1": "109 146 373 442 490 1965", "structure_Å": "C 2.28 2.35 1.28; O 2.40 2.36 2.43; C 6.60 4.92 1.46; O 6.53 5.03 2.59; C 3.31 4.97 1.62; O 3.31 4.88 2.77; C 7.94 7.51 1.48; O 7.63 7.49 2.59; C 2.75 -0.26 1.57; O 2.43 -0.36 2.67; C 7.31 10.26 1.38; O 7.38 10.31 2.52; C 1.99 7.41 1.32; O 2.08 7.35 2.47; C 10.13 8.65 1.36; O 10.28 8.70 2.54; C 4.96 2.81 0.94; O 5.10 2.68 2.08; C 4.51 8.91 0.96; O 4.95 8.40 1.92; C 8.74 4.84 0.28; O 9.60 5.88 0.56; C 0.27 4.04 1.46; O 0.28 4.39 2.56; C 9.98 1.17 0.79; O 10.56 0.89 1.79; C 8.34 2.59 1.71; O 8.20 2.55 2.85"}}, {"copies": 16, "per_nm²": 14.3, "each_further_copy_eV": {"rev-vdW-DF2": -0.57, "r²SCAN+rVV10": -0.69, "optB88-vdW": -0.48, "RPBE": 0.34, "range": "1.03 eV, 198% of their mean size (0.21 eV without RPBE)", "signs": "differ, but only by RPBE's"}, "mean_of_all_copies_eV": {"rev-vdW-DF2": -0.9, "r²SCAN+rVV10": -1.0, "optB88-vdW": -0.89, "RPBE": -0.26}, "in_rev-vdW-DF2": {"copies_by_their_bonds": {"C to 1 Ta": 8, "C to 1 N": 4, "C to 2 Ta": 4}, "bonds_to_the_slab_Å": {"C–N": "1.28", "C–Ta": "2.07 to 2.25"}, "to_the_nearest_other_copy_Å": "2.30 to 2.59", "mean_bader_charge_e": -0.17, "work_function_eV": 6.38, "largest_move_of_a_slab_atom_Å": 0.29, "the_last_copy_is_bonded": "C to 2 Ta", "the_last_copy's_wavenumbers_cm-1": "172 279 366 434 481 1616", "structure_Å": "C 7.61 4.83 1.26; O 7.85 4.81 2.39; C 7.62 -0.38 1.26; O 7.85 -0.40 2.39; C 2.24 2.23 1.26; O 2.48 2.20 2.39; C 2.24 7.44 1.26; O 2.48 7.41 2.39; C -0.01 3.67 1.55; O 0.01 3.46 2.69; C -0.01 8.88 1.55; O 0.01 8.67 2.69; C 5.36 1.06 1.55; O 5.38 0.86 2.69; C 5.36 6.27 1.55; O 5.38 6.07 2.69; C 2.85 10.11 1.54; O 2.66 9.98 2.67; C 2.84 4.90 1.54; O 2.66 4.77 2.67; C 8.21 7.50 1.54; O 8.03 7.37 2.67; C 8.22 2.29 1.54; O 8.03 2.16 2.67; C 4.56 8.83 0.69; O 5.08 8.54 1.75; C 4.56 3.62 0.69; O 5.08 3.33 1.75; C -0.81 6.22 0.69; O -0.29 5.94 1.75; C -0.81 1.01 0.69; O -0.29 0.73 1.75"}}, {"copies": 17, "per_nm²": 15.2, "mean_of_all_copies_eV": {"rev-vdW-DF2": -0.5, "r²SCAN+rVV10": -0.59, "optB88-vdW": -0.5, "RPBE": 0.14}, "in_rev-vdW-DF2": {"copies_by_their_bonds": {"C to 1 Ta": 9, "C to 1 N and 1 Ta": 2, "C to 2 Ta": 2, "C to 1 N and 2 Ta": 1, "C to 1 N": 1, "C to 3 Ta; O to 1 Ta": 1, "C to 1 N and 3 Ta; O to 1 Ta": 1}, "bonds_to_the_slab_Å": {"C–N": "1.24 to 1.50", "C–Ta": "2.10 to 2.70", "O–Ta": "2.08 to 2.16"}, "to_the_nearest_other_copy_Å": "2.17 to 2.63", "mean_bader_charge_e": -0.25, "work_function_eV": 6.17, "largest_move_of_a_slab_atom_Å": 1.42, "the_last_copy_is_bonded": "C to 1 N and 3 Ta; O to 1 Ta", "the_last_copy's_wavenumbers_cm-1": "287 430 449 543 714 1103", "structure_Å": "C 9.13 2.10 1.72; O 9.19 2.08 2.86; C 8.54 6.40 2.21; O 8.56 6.16 3.32; C 2.80 4.92 1.57; O 2.64 4.80 2.70; C 4.10 9.72 2.38; O 4.46 9.30 3.38; C 6.26 6.59 1.09; O 5.86 6.54 2.23; C 6.49 1.26 1.07; O 6.55 1.38 2.26; C 0.10 7.73 2.01; O 0.35 7.84 3.14; C 1.36 2.38 1.41; O 1.12 2.49 2.53; C 7.94 8.56 1.96; O 7.74 9.00 2.99; C 7.94 3.85 1.13; O 7.40 4.17 2.11; C 3.62 1.48 2.30; O 3.63 1.90 3.37; C 2.61 7.51 1.03; O 2.91 7.50 2.15; C 5.02 9.17 0.38; O 6.13 9.39 1.03; C 4.57 3.88 0.86; O 5.08 3.52 1.85; C 9.80 -0.14 0.80; O 9.88 -0.23 1.96; C 10.50 4.84 0.86; O 10.77 5.04 2.02; C 1.40 9.88 0.14; O 1.62 10.27 1.41"}}], "denser_layers": "The search stopped once further copies bound over 3.5 eV more weakly than a lone one on PET-MAD. Beyond 16 in the cell further copies are unbound against CO(g) in every method, so those rows are forced packings. A real layer may saturate well before that, or take up more by rebuilding the face further.", "unevenness": "In rev-vdW-DF2 these counts lie above patches of a thinner and a denser layer: 13 (0.60 eV a cell), 14 (0.99 eV a cell). Either the copies gather into islands, or the denser layer rebuilds the face, or the cell or the search missed a lower arrangement.", "lower_structures": ["In rev-vdW-DF2, with 13 in the cell, a start in which two copies came within bonding distance ended 0.99 eV a cell lower, so that layer is at best metastable.", "In rev-vdW-DF2, with 14 in the cell, a start in which two copies came within bonding distance ended 1.44 eV a cell lower, so that layer is at best metastable.", "In rev-vdW-DF2, with 17 in the cell, a start in which two copies came within bonding distance ended 1.34 eV a cell lower, so that layer is at best metastable."], "whether_the_methods_agree_on_further_copies": {"margin_eV": 0.05, "on_each_member's_sign": {"agree": 7, "disagree": 2}, "on_each_pair's_order": {"agree": 33, "disagree": 2, "too_close_to_tell": 1}}, "doubts": ["Some of these results are doubtful; see the notes after them."], "notes_on_the_results": {"doubts": ["With 17 in the cell, the vibrating copy is bonded to a light atom of the slab, which is held still. By the reduced mass that can put the bond's stretch a quarter or more too low.", "With 17 in the cell, atoms of the slab move by up to 1.4 Å, which the listed structures don't show. So those energies include a lifting of atoms or a rebuilding of the face, which wasn't searched for itself. They can lie several eV a cell above the lowest, so no further copy's energy is listed between such a row and the next."]}, "run_times": ["a search for a fragment's layers with the learned potential PET-MAD (136 atoms): 5,106 s on 16 vCPUs (Intel Xeon).", "anneals by molecular dynamics, and relaxations with a learned potential, and not DFT, 10 runs (98 to 130 atoms): 79 to 123 s each on one shared H100.", "relaxations with a learned potential, and not DFT, 10 runs (98 to 130 atoms): 1 to 6 s each on one shared H100.", "rev-vdW-DF2 relaxation of a slab in our DFT code, 41 runs (96 to 130 atoms): 72 to 1,793 s each on 16 vCPUs (AMD EPYC, Intel Xeon).", "rev-vdW-DF2 single point on a slab in our DFT code, with a search for lower electronic states, 10 runs (96 to 130 atoms): 51 to 1,656 s each on 16 vCPUs (AMD EPYC, Intel Xeon).", "r²SCAN+rVV10 single point on a slab in our DFT code, with a search for lower electronic states, 11 runs (96 to 130 atoms): 223 to 838 s each on 16 vCPUs (AMD EPYC, Intel Xeon).", "optB88-vdW single point on a slab in our DFT code, with a search for lower electronic states, 11 runs (96 to 130 atoms): 78 to 409 s each on 16 vCPUs (AMD EPYC, Intel Xeon).", "RPBE single point on a slab in our DFT code, with a search for lower electronic states, 11 runs (96 to 130 atoms): 77 to 424 s each on 16 vCPUs (AMD EPYC, Intel Xeon).", "rev-vdW-DF2 force constants of an adsorbate by finite differences in our DFT code, 10 runs (98 to 130 atoms): 466 to 1,223 s each on 16 vCPUs (AMD EPYC, Intel Xeon).", "a run of our DFT code that needed more memory, 2 runs (116 to 120 atoms): 1,533 to 3,373 s each on 16 vCPUs (Intel Xeon).", "rev-vdW-DF2 single point on a slab in our DFT code, with a search for lower electronic states, 2 runs (116 to 120 atoms): 912 to 1,158 s each on 32 vCPUs (Intel Xeon)."]}